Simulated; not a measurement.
{"formula": "Ni3PdPt", "space_group": "C2/m", "property": "plasma frequency and Fermi velocity", "method": {"name": "r²SCAN", "program": "The DFT code and BoltzTraP2 26.3.1", "known_error": "In our tests on 28 metals, its plasma frequencies missed the measured ones by 13% in the median and were mostly too high, most of all in the magnets Fe and FeSn, at 1.7 and 2.6 times the measured."}, "notes": ["BoltzTraP2 interpolated the bands from 3542 irreducible k-points. The sums over the Fermi surface are at 300 K, without spin–orbit coupling. The plasma frequency is Drude's, unscreened. All electrons are taken to have one mean free path λ, which isn't calculated. Correlations that make electrons heavier are left out.", "These are the figures of the magnetic order that is given, and can change much with that order.", "The remaining notes are on the crystal's structure and ground state.", "r²SCAN can give a metal moments that are too large, or that the real one lacks, and can choose the wrong order."], "values": {"plasma_frequency_eV": 5.0, "rms_fermi_velocity_1e5_m_per_s": 3.66, "resistivity_times_mean_free_path_1e-16_ohm_m2": 9.69, "lowest_plasma_frequency_eV": 4.23, "highest_plasma_frequency_eV": 5.99, "resistivity_times_mean_free_path_along_best_axis_1e-16_ohm_m2": 6.65, "resistivity_times_mean_free_path_along_worst_axis_1e-16_ohm_m2": 13.3, "spin_polarisation_of_current_percent": 49}, "structure": {"cell": {"a": 8.458, "b": 2.654, "c": 11.407, "beta": 93.91}, "sites": [["Ni", "4i", 0.0968, 0, 0.1349], ["Ni", "4i", 0.1478, 0, 0.5438], ["Ni", "4i", 0.3676, 0, 0.0414], ["Pd", "4i", 0.4303, 0, 0.6471], ["Pt", "4i", 0.1714, 0, 0.7721]], "relaxed_in": "r²SCAN", "starting_structure": "a calculated one from the Alexandria database"}, "ground_state": {"method": "r²SCAN", "program": "dft", "energy_above_hull_meV_per_atom": 89, "magnetic_order": "ferromagnetic"}, "notes_on_the_results": {"notes": ["The plasma frequency is 5.99 eV along b, 4.60 at 4° from c and 4.23 at 4° from the normal to the bc plane, with a root mean square of 5.00.", "The resistivity times λ is 6.65 × 10⁻¹⁶ Ω m² along b, 11.9 at 18° from c and 13.3 at 18° from the normal to the bc plane, with a harmonic mean of 9.69.", "The mean plasma frequency is 4.32 eV for the majority spin and 2.52 eV for the minority spin, which add in squares. In these sums the two spins have 0.15 and 0.77 states per eV and atom, with root-mean-square velocities of 7.91 and 2.01 × 10⁵ m/s. With one relaxation time, the current's spin polarisation is 49%, in favour of the majority spin."]}, "run_times": {"this_property": ["r²SCAN single point with band energies, 20 runs (10 atoms, 900 k-points, spin-polarised): from 38 s to 2.5 min (both of those: bands at 354 k-points) on 16 vCPUs, summing to 32 min.", "BoltzTraP2, band interpolation and Boltzmann transport, 3 runs (10 atoms): from 43 s (29 bands, 1,202 irreducible k-points) to 49 s (29 bands, 464 irreducible k-points) on 4 vCPUs (AMD EPYC), summing to 2.4 min.", "BoltzTraP2, band interpolation and Boltzmann transport (10 atoms, 29 bands, 3,542 irreducible k-points): 61 s on 32 vCPUs (AMD EPYC).", "Together these used 9.1 vCPU-hours."]}}